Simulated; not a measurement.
{"material": "amorphous Ti₀.₉Al₀.₁O₁.₆₇N₀.₁₉ on GaN", "family": "amorphous insulators on GaN and silicon carbide", "design": {"channel": "GaN", "host": "Ti", "guest": "Al", "share": 0.1, "nitrogen": 0.1}, "what": "one cell of amorphous Ti₀.₉Al₀.₁O₁.₆₇N₀.₁₉", "formula": "Al4Ti34N8O62", "method": "Quenched from the melt with the learned potential PET-MAD, which also gave the vibrations, and relaxed with its cell in r²SCAN (our DFT code). The gap with vibrations is from one snapshot, so its difference from the gap at rest is noisy. A gap is at Γ. It passes over one filled level for every 20 anions, and up to as many empty ones that are spread over fewer than ten atoms. The optical permittivity is from r²SCAN in VASP.", "check_against_measurements": {"summary": "Barriers for holes were compared with 18 photoemission values from three groups, mostly of simple oxides on GaN. A change of insulator within one group's values was 0.63 eV off, against 1.03 eV for predicting no change, but among the metal oxides alone it was hardly better than predicting no change. Barriers for electrons failed the same check (1.6 eV off, no better than no change), and oxynitrides, the interface's own dipole and the other properties are unchecked.", "properties": {"barrier for holes": {"bar": "missed, with an error in a change of 0.63 eV, where 0.5 was allowed and predicting no change gives 1.03", "least_change_taken_as_resolved": "0.65 eV"}}, "failed": {"barrier for electrons": "an error in a change of 1.63 eV, against a bar of 0.50 and 1.60 for predicting no change"}}, "known_limit": "Against 12 measured cases on GaN and SiC, ten of this method's conduction edges were within about 0.8 eV, as often high as low. MgO's was about 3 eV too low, and that of an oxide of Al and Ti 1.5 eV too high. So a change in the barrier for electrons between insulators was no better than predicting none.", "caveats": ["By our own rule, a cell is partly crystallised if its cations' strongest Bragg peak is over half a perfect crystal's. Glassy ones have 0.15 to 0.4 of it, and some lie between.", "The hybrid's gaps of these glasses can miss those of real films by about 2 eV either way. Silica's is 9.9 eV against a measured 8.9 (Afanas'ev and Stesmans, 2000), and MgO's barriers on GaN are 2.3 eV for holes and 0.1 for electrons, against a measured 1.2 and 2.8 (Supardan and colleagues, 2019)."], "quench_ps": 14.1, "partly_crystallised": false, "gap_ev": {"r2scan": 2.707, "hse06": 3.76, "dielectric_dependent_pbe0": 4.018, "dielectric_dependent_pbe0_with_vibrations": 3.83}, "cations": {"Al": {"anions_around": 4.25, "median_bond_angstrom": 1.784}, "Ti": {"anions_around": 5.382, "median_bond_angstrom": 1.946}}, "largest_force_left_ev_angstrom": 0.035, "structure_from_learned_potential": {"lattice_angstrom": [[11.041, 0.0, 0.0], [0.0, 11.041, 0.0], [0.0, 0.0, 11.041]], "sites_fractional": [["N", 0.1955, 0.7675, 0.8815], ["O", 0.5736, 0.4782, 0.8542], ["Al", 0.3491, 0.3221, 0.1863], ["O", 0.0004, 0.0001, 0.8321], ["O", 0.353, 0.0236, 0.275], ["O", 0.9433, 0.7545, 0.2642], ["O", 0.9865, 0.999, 0.3149], ["O", 0.7952, 0.0233, 0.6737], ["O", 0.1597, 0.8829, 0.1809], ["Ti", 0.7444, 0.2725, 0.573], ["O", 0.7592, 0.8952, 0.3365], ["Ti", 0.6521, 0.7569, 0.9714], ["O", 0.6293, 0.874, 0.1064], ["Ti", 0.6537, 0.4945, 0.3824], ["O", 0.2137, 0.4012, 0.1908], ["O", 0.193, 0.1766, 0.8423], ["O", 0.0892, 0.5884, 0.0523], ["O", 0.2744, 0.5615, 0.5282], ["Ti", 0.6793, 0.9784, 0.2133], ["O", 0.3346, 0.5911, 0.9801], ["O", 0.1681, 0.1608, 0.3845], ["O", 0.0282, 0.3429, 0.7991], ["Ti", 0.3405, 0.8285, 0.9625], ["Ti", 0.4724, 0.5048, 0.9891], ["Ti", 0.5275, 0.2968, 0.8243], ["Ti", 0.4372, 0.0939, 0.6356], ["O", 0.725, 0.9747, 0.9044], ["O", 0.8489, 0.4388, 0.9228], ["Ti", 0.7195, 0.9756, 0.4979], ["O", 0.7748, 0.5488, 0.7093], ["Ti", 0.9913, 0.897, 0.1952], ["Ti", 0.9618, 0.9656, 0.64], ["Ti", 0.4761, 0.1176, 0.3361], ["Al", 0.7964, 0.2929, 0.9625], ["Ti", 0.665, 0.0571, 0.7666], ["O", 0.4834, 0.5072, 0.4144], ["O", 0.8895, 0.9011, 0.5083], ["O", 0.9735, 0.8664, 0.002], ["O", 0.8367, 0.0068, 0.1286], ["Ti", 0.1183, 0.5277, 0.2128], ["N", 0.5675, 0.9739, 0.6528], ["O", 0.587, 0.1412, 0.2], ["Ti", 0.8722, 0.0085, 0.9657], ["Ti", 0.4565, 0.341, 0.5039], ["O", 0.4731, 0.8242, 0.8655], ["O", 0.0471, 0.5274, 0.3645], ["O", 0.1068, 0.8723, 0.6684], ["Ti", 0.7932, 0.718, 0.6658], ["Ti", 0.9682, 0.4724, 0.4913], ["O", 0.8872, 0.1738, 0.9091], ["Ti", 0.04, 0.8291, 0.8476], ["O", 0.4809, 0.3911, 0.118], ["N", 0.0359, 0.1254, 0.6316], ["Ti", 0.5438, 0.8008, 0.7006], ["O", 0.3004, 0.9958, 0.9729], ["O", 0.6806, 0.2298, 0.7281], ["O", 0.5649, 0.6338, 0.0322], ["O", 0.0913, 0.3543, 0.525], ["Ti", 0.1725, 0.1906, 0.5379], ["Ti", 0.9147, 0.5733, 0.0074], ["O", 0.6889, 0.8009, 0.5634], ["O", 0.7105, 0.6433, 0.3438], ["O", 0.2263, 0.503, 0.7785], ["N", 0.6391, 0.4037, 0.538], ["O", 0.4106, 0.2826, 0.3292], ["O", 0.3916, 0.3329, 0.9138], ["Ti", 0.8335, 0.7462, 0.389], ["Ti", 0.6085, 0.5032, 0.687], ["N", 0.6716, 0.744, 0.7957], ["O", 0.3325, 0.1885, 0.095], ["O", 0.8802, 0.6501, 0.5181], ["O", 0.5832, 0.9951, 0.3772], ["O", 0.4813, 0.3806, 0.6815], ["Ti", 0.411, 0.648, 0.4921], ["O", 0.9059, 0.8103, 0.7421], ["Ti", 0.2884, 0.7896, 0.2747], ["Al", 0.0505, 0.1395, 0.2825], ["O", 0.3684, 0.82, 0.121], ["Ti", 0.2539, 0.0278, 0.1381], ["N", 0.2865, 0.0479, 0.5829], ["Ti", 0.1824, 0.6007, 0.9052], ["O", 0.7598, 0.1378, 0.4737], ["O", 0.5335, 0.6315, 0.6204], ["N", 0.5069, 0.1824, 0.5073], ["O", 0.0368, 0.5349, 0.64], ["Ti", 0.9329, 0.4665, 0.7553], ["O", 0.1105, 0.1047, 0.1378], ["O", 0.4245, 0.7442, 0.3658], ["Ti", 0.0366, 0.1747, 0.7944], ["O", 0.6355, 0.2726, 0.9643], ["O", 0.2986, 0.3087, 0.5832], ["O", 0.9956, 0.6125, 0.8572], ["N", 0.4661, 0.1357, 0.8088], ["Ti", 0.2449, 0.8832, 0.5712], ["O", 0.3776, 0.7867, 0.6128], ["O", 0.9621, 0.2665, 0.291], ["Al", 0.6186, 0.2884, 0.1332], ["O", 0.2108, 0.8417, 0.4202], ["O", 0.8, 0.6879, 0.0135], ["Ti", 0.1991, 0.4545, 0.6233], ["O", 0.2282, 0.6439, 0.2499], ["O", 0.665, 0.3898, 0.2563], ["O", 0.9279, 0.488, 0.1585], ["Ti", 0.3333, 0.1693, 0.9211], ["O", 0.7874, 0.275, 0.1193], ["O", 0.8744, 0.3589, 0.6257], ["Ti", 0.8523, 0.3687, 0.2451], ["O", 0.8248, 0.4283, 0.4057]]}, "structure_after_r2scan": {"lattice_angstrom": [[11.42, -0.198, 0.152], [-0.198, 10.656, -0.096], [0.152, -0.096, 10.913]], "sites_fractional": [["N", 0.1941, 0.7655, 0.8888], ["O", 0.574, 0.4773, 0.8665], ["Al", 0.3607, 0.3113, 0.1976], ["O", 0.9966, 0.9975, 0.8326], ["O", 0.3552, 0.0027, 0.2852], ["O", 0.9438, 0.7581, 0.2533], ["O", 0.9772, 0.0183, 0.2964], ["O", 0.8127, 0.0321, 0.6674], ["O", 0.166, 0.8714, 0.2015], ["Ti", 0.7485, 0.2922, 0.5643], ["O", 0.7611, 0.8957, 0.3363], ["Ti", 0.6423, 0.7609, 0.9631], ["O", 0.6226, 0.8701, 0.1085], ["Ti", 0.6562, 0.4898, 0.3848], ["O", 0.2332, 0.3922, 0.1982], ["O", 0.1856, 0.1837, 0.8503], ["O", 0.0833, 0.5614, 0.0657], ["O", 0.2713, 0.5912, 0.5356], ["Ti", 0.679, 0.9776, 0.2134], ["O", 0.3333, 0.6025, 0.98], ["O", 0.1653, 0.1682, 0.3705], ["O", 0.0204, 0.3465, 0.8053], ["Ti", 0.3487, 0.8124, 0.9581], ["Ti", 0.464, 0.5024, 0.997], ["Ti", 0.5231, 0.2944, 0.8187], ["Ti", 0.4327, 0.057, 0.6435], ["O", 0.723, 0.9498, 0.8937], ["O", 0.8449, 0.4435, 0.9228], ["Ti", 0.7234, 0.9766, 0.4974], ["O", 0.7798, 0.5441, 0.7117], ["Ti", 0.0116, 0.9033, 0.1857], ["Ti", 0.9656, 0.9599, 0.6399], ["Ti", 0.476, 0.1029, 0.3443], ["Al", 0.7846, 0.2907, 0.9538], ["Ti", 0.6906, 0.0655, 0.7647], ["O", 0.4842, 0.4972, 0.4033], ["O", 0.8952, 0.891, 0.5052], ["O", 0.9765, 0.8661, 0.0076], ["O", 0.8196, 0.0162, 0.1184], ["Ti", 0.1453, 0.5249, 0.219], ["N", 0.5947, 0.9836, 0.6542], ["O", 0.5822, 0.1304, 0.2016], ["Ti", 0.8633, 0.9957, 0.9607], ["Ti", 0.4587, 0.3332, 0.5173], ["O", 0.4879, 0.8241, 0.8718], ["O", 0.0406, 0.525, 0.3498], ["O", 0.1022, 0.8619, 0.6787], ["Ti", 0.798, 0.7133, 0.6566], ["Ti", 0.9676, 0.476, 0.4893], ["O", 0.8647, 0.1644, 0.8937], ["Ti", 0.0434, 0.8141, 0.8485], ["O", 0.487, 0.389, 0.1259], ["N", 0.044, 0.1248, 0.632], ["Ti", 0.5517, 0.8059, 0.6903], ["O", 0.3009, 0.9869, 0.9626], ["O", 0.6778, 0.2412, 0.7246], ["O", 0.5555, 0.6386, 0.0376], ["O", 0.0929, 0.3626, 0.5203], ["Ti", 0.1738, 0.1973, 0.5278], ["Ti", 0.8995, 0.5842, 0.0154], ["O", 0.6915, 0.7972, 0.5627], ["O", 0.7165, 0.6404, 0.3419], ["O", 0.2173, 0.5, 0.7825], ["N", 0.6376, 0.4181, 0.5456], ["O", 0.4167, 0.2682, 0.338], ["O", 0.3918, 0.3366, 0.9214], ["Ti", 0.8409, 0.7502, 0.3802], ["Ti", 0.6074, 0.5307, 0.7063], ["N", 0.6535, 0.7092, 0.7796], ["O", 0.3403, 0.1753, 0.1017], ["O", 0.8801, 0.6411, 0.5113], ["O", 0.5869, 0.9897, 0.3863], ["O", 0.4794, 0.3934, 0.6885], ["Ti", 0.417, 0.6327, 0.4745], ["O", 0.8978, 0.8075, 0.7447], ["Ti", 0.3013, 0.804, 0.293], ["Al", 0.061, 0.1534, 0.2571], ["O", 0.362, 0.8355, 0.1191], ["Ti", 0.2672, 0.0092, 0.1322], ["N", 0.2747, 0.0576, 0.5812], ["Ti", 0.1779, 0.5933, 0.9173], ["O", 0.7546, 0.1454, 0.472], ["O", 0.5078, 0.6415, 0.616], ["N", 0.4935, 0.17, 0.5222], ["O", 0.0368, 0.5462, 0.6402], ["Ti", 0.9333, 0.4707, 0.7571], ["O", 0.1211, 0.0803, 0.1222], ["O", 0.4355, 0.7628, 0.3776], ["Ti", 0.0356, 0.1726, 0.7976], ["O", 0.6283, 0.2612, 0.9602], ["O", 0.2944, 0.3283, 0.5738], ["O", 0.0014, 0.6266, 0.867], ["N", 0.4441, 0.1355, 0.8014], ["Ti", 0.2419, 0.8888, 0.5873], ["O", 0.3909, 0.8637, 0.6461], ["O", 0.9845, 0.2877, 0.2349], ["Al", 0.6164, 0.2808, 0.1325], ["O", 0.2158, 0.8358, 0.4336], ["O", 0.788, 0.6968, 0.9962], ["Ti", 0.1947, 0.4685, 0.6205], ["O", 0.2547, 0.6413, 0.2606], ["O", 0.6638, 0.3714, 0.2671], ["O", 0.8691, 0.5125, 0.1618], ["Ti", 0.3229, 0.1694, 0.9212], ["O", 0.7785, 0.2724, 0.1119], ["O", 0.8839, 0.3603, 0.6247], ["Ti", 0.8498, 0.3651, 0.2377], ["O", 0.8281, 0.403, 0.4105]]}, "run_times": ["r²SCAN and HSE06 on the channel's crystal in our DFT code (4 atoms): 11 s on 16 vCPUs (Intel Xeon).", "melt, quench and vibrations of the glass with PET-MAD, 6 runs (108 atoms): 2,006 to 2,192 s each on 4 vCPUs (AMD EPYC).", "r²SCAN relaxation of the glass in our DFT code, 6 runs (108 atoms): 226 to 893 s each on 16 vCPUs (AMD EPYC, Intel Xeon).", "levels of the glass in our DFT code, once with HSE06 and twice with dielectric-dependent PBE0, 6 runs (108 atoms): 317 to 508 s each on 16 vCPUs (AMD EPYC).", "melt and quench of the insulator on the channel with PET-MAD, 10 runs (291 atoms): 757 to 1,896 s each on 16 vCPUs (AMD EPYC, Intel Xeon).", "r²SCAN relaxation of the stack in our DFT code, 10 runs (381 atoms): 476 to 1,617 s each on 16 vCPUs (Intel Xeon)."]}